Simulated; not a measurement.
{"formula": "Sn3(PO4)F3", "space_group": "R3", "property": "refractive index and optical absorption", "method": {"name": "r²SCAN by independent particles, moved to HSE06's gap, without excitons, local fields, phonons or spin–orbit coupling", "program": "dft", "known_error": "In our tests on 54 crystals with direct gaps over 1.2 eV, it missed the refractive index measured below the gap by 3% on average, while Abbe numbers were about a quarter too high, and absorption near the edge was often only half the measured."}, "notes": ["Coordinates of k are in the reciprocal axes of the conventional cell.", "The remaining notes are on the crystal's structure and ground state.", "The gap in r²SCAN is typically 20 to 30% too narrow, by our tests."], "values": {"refractive_index_at_long_wavelengths": 1.84, "electronic_permittivity": 3.38, "refractive_index_at_589_nm": 1.89, "refractive_index_at_589_nm_by_polarisation": {"across c": 1.89, "along c": 1.88}, "birefringence_at_long_wavelengths": 0.006, "birefringence_at_589_nm": 0.012, "abbe_number": 23, "onset_of_direct_absorption_at_1_per_μm_eV": 4.92, "onset_above_band_gap_eV": 0.04, "onset_of_direct_absorption_at_10_per_μm_eV": 5.03, "direct_absorption_at_589_nm_per_μm": 0, "efficiency_of_an_ideal_solar_cell_0.5_μm_thick_by_direct_absorption_percent": 0.0}, "measured": ["The measured optical gap is 4.31 eV, at room temperature, by diffuse reflectance, on a powder, taken here to be of the form with space group R3 (Hu et al., Inorganic Chemistry Frontiers, 2024).", "A measured optical gap includes the effect of vibrations, which usually narrow it, by as much as 1 eV in the widest gaps. The exciton's binding lowers it too, and only some calculations include that. It can lie above a calculated one where the gap is indirect or forbidden, or where it is read from a Tauc plot, which depends on the kind of transition that is assumed.", "Measured: size of the birefringence 0.027 (at 546 nm, polarizing microscope with Berek compensator)."], "structure": {"cell": {"a": 11.954, "c": 4.64}, "sites": [["Sn", "9b", 0.0961, 0.5487, 0], ["P", "3a", 0, 0, 0.8363], ["O", "3a", 0, 0, 0.5009], ["O", "9b", 0.0851, 0.9445, 0.9358], ["F", "9b", 0.1317, 0.3967, 0.0547]], "relaxed_in": "r²SCAN", "starting_structure": "a measured one from the Crystallography Open Database"}, "ground_state": {"method": "r²SCAN", "program": "dft", "energy_above_hull_meV_per_atom": 0, "magnetic_order": "none"}, "notes_on_the_results": {"notes": ["Every transition is moved up by 0.59 eV, which makes the least direct gap 4.92 eV, as in HSE06. The band gap in HSE06 is 4.88 eV, and without phonons nothing is absorbed between the two.", "The transition across r²SCAN's least direct gap, at a point near k = (0.25, 0.63, 0.46), is weak: its Kane energy 2|p|²/m is 0.90 eV, as a mean over polarisations (1.2 across c and 0.24 along c). The first transition at that point whose mean Kane energy is 1 eV or more lies 0.78 eV higher.", "Up to 12 eV, the mean ε₂, smoothed, has peaks of 4.3 at 5.2 eV, 5.5 at 5.7 eV and 4.6 at 7.0 eV.", "The onsets share the error of HSE06's gap. In our tests on crystals other than halides to which it gave 4 to 6 eV, HSE06 missed 14 measured band gaps by 0.4 eV on average, nearly always too narrow, and 28 edges of absorption by as much, either way."]}, "run_times": {"this_property": ["HSE06 single point with band energies (11 atoms, 32 k-points, bands at 5 k-points): 63 s on 16 vCPUs (AMD EPYC).", "r²SCAN single point with independent-particle optics, 2 runs (11 atoms, 112 k-points): 10 s (1 k-point for the optics, 22 empty bands) and 2.4 min (39 empty bands) on 4 vCPUs (AMD EPYC).", "Together these used 27 vCPU-minutes."]}}